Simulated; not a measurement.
{"material": "Pnma TiSi(210) on Cmcm ScGe(001)", "family": "joints between two conductors", "design": {"substrate": "ScGe", "film": "TiSi", "fit": 1}, "method": "One abrupt interface between two stoichiometric slabs in vacuum, at 0 K, with the film strained to the substrate. Indices are on the axes of each space group's standard setting. Each crystal was relaxed beforehand in r²SCAN+rVV10 in VASP. The learned potential PET-MAD ranked its faces and endings, and with D3 chose the arrangement, and but for magnetic metals and some other magnets set the film's thinning and inner displacements and each slab's far face, which DFT holds as they are. r²SCAN+rVV10 in our DFT code (PAW, 480 eV, dipole correction) relaxed up to 6 Å on each side of the interface, and the same atoms of each slab alone, for up to three pairs of endings. The values are those of the pair with the highest work of separation less the cost of its two cuts, which is the potential's less what the bare slabs gain in DFT.", "check_against_measurements": {"summary": "The works were compared with published values for 30 pairs. The 6 pairs of solid elements, whose values rest on estimated surface energies, were 0.27 J/m² off (root mean square), but the 24 of a metal on a carbide, nitride or boride, mostly measured as liquid drops and then raised by 28% (the median by which the solid metals' calculated surface energies exceed their liquids' measured surface tensions), were 1.3 J/m² too high on average, and their differences hardly beat predicting none (1.15 against 1.26 J/m²). The work functions of 41 faces, nearly all of elements, were 0.31 eV off, and 0.11 eV too low on average. Works between other compounds, and the distance, are unchecked. About a fifth of the library was added after this comparison: most of its magnets, ordered alloys and semimetals, every crystal of over 24 atoms, and those with Pr, Nd or a noble gas.", "properties": {"work of separation": {"bar": "missed, with an error in a change of 1.18 J/m², against a bar of 0.45 and 1.44 for predicting no change", "least_change_taken_as_resolved": "1.45 J/m²"}, "contact potential": {"bar": "missed, with an error in a change of 0.41 eV, against a bar of 0.30 and 0.82 for predicting no change", "least_change_taken_as_resolved": "0.45 eV"}}}, "warnings": ["Nothing tests how far the two crystals would react in time, or whether this interface could be grown. Other faces, endings or oxygen contents can give very different values."], "substrate": {"formula": "ScGe", "space_group": "Cmcm", "lattice_lengths_A": [4.009, 10.064, 3.758], "face": "(001)", "cells_in_the_ending": 1, "outer_planes_before_relaxing": "ScGe, ScGe at 1.9 Å", "on_the_relaxed_bare_face": "each element's outermost atom lies at a depth of 0.0 Å for Ge and 0.2 Å for Sc", "bare_work_function_eV": 3.75}, "film": {"formula": "TiSi", "space_group": "Pnma", "lattice_lengths_A": [6.5, 3.627, 4.988], "face": "(210)", "cells_in_the_ending": 1, "outer_planes_before_relaxing": "Ti₂Si₂, Ti₂Si₂ at 0.7 Å, Ti₂Si₂ at 2.5 Å", "on_the_relaxed_bare_face": "each element's outermost atom lies at a depth of 0.0 Å for Si and 0.4 Å for Ti", "note": "The lattice lengths are the unstrained crystal's, and the bare levels the strained film's.", "bare_work_function_eV": 4.47}, "fit": "2 cells of TiSi(210) on 5 of ScGe(001), with [001] along [010], in 100.9 Å² and 150 atoms; the film is strained by +2.9% and +0.9% in the plane and −0.4% along its normal", "values": {"work_of_separation_J_per_m2": 2.01, "shortest_distance_across_A": 2.35, "contact_potential_eV": 0.73}, "standard_errors": {}, "definitions": {"work_of_separation_J_per_m2": "The energy to part the interface into two relaxed slabs, with the film still strained.", "shortest_distance_across_A": "The shortest distance between an atom of the substrate and one of the film.", "contact_potential_eV": "The film's work function less the substrate's, on the bare faces that join."}, "search": ["the learned potential PET-MAD, with D3's dispersion, relaxed 32 placings, and has a work of separation of 2.37 J/m² for this one", "ScGe ends, before relaxing and in one cell of its face, in ScGe, ScGe at 1.9 Å", "TiSi ends, before relaxing and in one cell of its face, in Ti₂Si₂, Ti₂Si₂ at 0.7 Å, Ti₂Si₂ at 2.5 Å"], "other_endings": [], "bonding": "shortest distance across 2.35 Å (Si–Ge, the film's atom first); contacts within 1.17 times their covalent radii and 0.7 Å of both atoms' shortest: Si–Ge 4.0 per nm² at 2.35–2.59 Å, Ti–Ge 6.9 per nm² at 2.50–2.92 Å, Si–Sc 8.9 per nm² at 2.73–3.10 Å, Ti–Sc 6.9 per nm² at 2.90–3.36 Å", "structure": {"cell_A": [[0.0, 10.064, 0.0], [-10.022, 5.032, 0.0], [0.0, 0.0, 38.4]], "symbols": "Sc Ge Sc Ge Sc Ge Sc Ge Sc Ge Sc Ge Sc Ge Sc Ge Sc Ge Sc Ge Sc Ge Sc Ge Sc Ge Sc Ge Sc Ge Sc Ge Sc Ge Sc Ge Sc Ge Sc Ge Sc Ge Sc Ge Sc Ge Sc Ge Sc Ge Sc Ge Sc Ge Sc Ge Sc Ge Sc Ge Sc Ge Sc Ge Sc Ge Sc Ge Sc Ge Si Si Ti Ti Ti Ti Si Si Si Si Ti Ti Ti Ti Si Si Si Si Ti Ti Ti Ti Si Si Si Si Ti Ti Ti Ti Si Si Si Si Ti Ti Ti Ti Si Si Si Si Ti Ti Ti Ti Si Si Si Si Ti Ti Ti Ti Si Si Si Si Ti Ti Ti Ti Si Si Si Si Ti Ti Ti Ti Si Si Si Si Ti Ti Ti Ti Si Si", "substrate_atoms": 70, "positions_from_the_learned_potential_A": [[-4.0, 11.47, 7.4], [-4.0, 4.43, 7.23], [-6.01, 3.73, 9.19], [-6.01, 11.01, 9.23], [-4.01, 11.47, 11.13], [-4.01, 4.15, 11.12], [-6.01, 3.66, 12.99], [-6.01, 10.97, 12.99], [-3.99, 11.43, 14.87], [-3.99, 4.12, 14.86], [-6.01, 3.63, 16.64], [-6.02, 10.99, 16.69], [-4.06, 11.37, 18.64], [-4.28, 4.18, 18.76], [-2.0, 6.44, 7.4], [-2.0, 9.46, 7.23], [-4.01, 8.77, 9.19], [-4.01, 5.98, 9.23], [-2.0, 6.44, 11.13], [-2.0, 9.18, 11.12], [-4.01, 8.69, 12.99], [-4.01, 5.93, 12.99], [-2.0, 6.39, 14.88], [-2.04, 9.15, 14.87], [-4.07, 8.65, 16.77], [-4.01, 5.9, 16.77], [-2.05, 6.12, 18.72], [-1.98, 8.93, 18.54], [-10.02, 6.44, 7.4], [-10.02, 9.46, 7.23], [-2.0, 3.73, 9.19], [-2.0, 11.01, 9.23], [-10.02, 6.44, 11.13], [-10.02, 9.18, 11.12], [-2.0, 3.66, 12.99], [-2.0, 10.97, 12.99], [-0.04, 1.38, 14.85], [-10.01, 9.16, 14.9], [-2.04, 3.6, 16.8], [-2.02, 10.93, 16.81], [-9.95, 6.26, 18.64], [-9.88, 9.13, 18.55], [-8.01, 11.47, 7.4], [-8.01, 4.43, 7.23], [-10.02, 13.8, 9.19], [-10.02, 11.01, 9.23], [-8.01, 11.47, 11.13], [-8.02, 4.15, 11.12], [-0.0, 8.69, 12.99], [-10.02, 10.97, 12.99], [-8.02, 11.43, 14.84], [-8.02, 4.13, 14.8], [-0.0, 8.64, 16.64], [-9.99, 10.96, 16.78], [-7.87, 11.53, 18.68], [-8.01, 4.19, 18.41], [-6.01, 6.44, 7.4], [-6.01, 9.46, 7.23], [-8.02, 8.77, 9.19], [-8.02, 5.98, 9.23], [-6.01, 6.44, 11.13], [-6.01, 9.18, 11.12], [-8.02, 8.69, 12.99], [-8.02, 5.93, 12.99], [-5.99, 6.41, 14.86], [-6.01, 9.16, 14.86], [-7.93, 8.69, 16.76], [-8.04, 5.95, 16.66], [-6.14, 6.37, 18.58], [-6.01, 9.32, 18.8], [-3.5, 5.66, 31.17], [-8.51, 6.69, 31.17], [-1.06, 6.82, 30.75], [-6.07, 5.54, 30.75], [-4.05, 3.06, 30.35], [-9.06, 14.32, 30.35], [-1.69, 4.25, 30.48], [-6.7, 13.13, 30.49], [-0.75, 5.58, 28.62], [-5.76, 6.76, 28.62], [-8.39, 6.77, 28.53], [-3.38, 5.57, 28.53], [-1.36, 3.02, 28.04], [-6.37, 4.29, 28.03], [-8.99, 14.23, 27.86], [-3.98, 3.15, 27.86], [-8.04, 5.64, 26.24], [-3.02, 6.71, 26.24], [-5.67, 6.78, 26.09], [-0.65, 5.55, 26.1], [-8.63, 13.11, 25.61], [-3.62, 4.28, 25.61], [-6.27, 4.18, 25.46], [-1.26, 3.13, 25.49], [-5.31, 5.64, 23.82], [-0.3, 6.71, 23.87], [-2.93, 6.82, 23.71], [-7.93, 5.54, 23.67], [-5.91, 3.03, 23.12], [-0.89, 4.28, 23.24], [-3.53, 4.22, 23.09], [-8.55, 13.15, 23.09], [-2.57, 5.71, 21.39], [-7.65, 6.64, 21.21], [-0.26, 1.75, 21.48], [-5.16, 5.44, 21.28], [-3.2, 3.09, 20.93], [-8.17, 4.22, 20.9], [-0.84, 4.2, 20.68], [-5.83, 12.99, 20.44], [-3.5, 10.69, 31.17], [-8.51, 11.72, 31.17], [-1.06, 1.78, 30.75], [-6.07, 10.57, 30.75], [-4.05, 8.09, 30.35], [-9.06, 9.29, 30.35], [-1.69, 9.28, 30.48], [-6.7, 8.1, 30.49], [-0.75, 0.55, 28.62], [-5.76, 11.8, 28.62], [-8.39, 11.81, 28.53], [-3.38, 10.6, 28.53], [-1.36, 8.05, 28.04], [-6.37, 9.33, 28.03], [-8.99, 9.2, 27.86], [-3.98, 8.18, 27.86], [-8.04, 10.67, 26.24], [-3.02, 1.68, 26.24], [-5.67, 11.81, 26.09], [-0.65, 0.52, 26.1], [-8.63, 8.08, 25.61], [-3.62, 9.31, 25.61], [-6.26, 9.23, 25.5], [-1.26, 8.17, 25.48], [-5.33, 10.67, 23.83], [-0.29, 1.66, 23.89], [-2.93, 1.76, 23.68], [-7.95, 10.55, 23.7], [-5.93, 8.06, 23.26], [-0.94, 9.31, 23.18], [-3.55, 9.27, 23.05], [-8.54, 8.1, 23.04], [-2.64, 10.7, 21.24], [-7.66, 11.67, 21.38], [-0.23, 6.81, 21.4], [-5.31, 10.51, 21.29], [-3.18, 8.12, 20.83], [-8.19, 9.21, 20.74], [-0.71, 9.31, 20.56], [-5.74, 7.95, 20.78]], "relaxed_positions_A": [[-4.0, 11.47, 7.4], [-4.0, 4.43, 7.23], [-6.01, 3.73, 9.19], [-6.01, 11.01, 9.23], [-4.01, 11.47, 11.13], [-4.01, 4.15, 11.12], [-6.01, 3.66, 12.99], [-6.01, 10.97, 12.99], [-4.0, 11.42, 14.9], [-3.98, 4.11, 14.89], [-6.01, 3.62, 16.68], [-6.0, 10.98, 16.72], [-4.06, 11.37, 18.69], [-4.32, 4.19, 18.81], [-2.0, 6.44, 7.4], [-2.0, 9.46, 7.23], [-4.01, 8.77, 9.19], [-4.01, 5.98, 9.23], [-2.0, 6.44, 11.13], [-2.0, 9.18, 11.12], [-4.01, 8.69, 12.99], [-4.01, 5.93, 12.99], [-2.0, 6.38, 14.89], [-2.04, 9.15, 14.89], [-4.06, 8.63, 16.82], [-4.0, 5.91, 16.77], [-2.08, 6.08, 18.75], [-1.95, 8.91, 18.58], [-10.02, 6.44, 7.4], [-10.02, 9.46, 7.23], [-2.0, 3.73, 9.19], [-2.0, 11.01, 9.23], [-10.02, 6.44, 11.13], [-10.02, 9.18, 11.12], [-2.0, 3.66, 12.99], [-2.0, 10.97, 12.99], [-0.04, 1.37, 14.87], [-10.01, 9.15, 14.93], [-2.05, 3.59, 16.86], [-2.01, 10.92, 16.84], [-9.93, 6.27, 18.68], [-9.88, 9.14, 18.59], [-8.01, 11.47, 7.4], [-8.01, 4.43, 7.23], [-10.02, 13.8, 9.19], [-10.02, 11.01, 9.23], [-8.01, 11.47, 11.13], [-8.02, 4.15, 11.12], [0.0, 8.69, 12.99], [-10.02, 10.97, 12.99], [-8.02, 11.42, 14.87], [-8.02, 4.13, 14.81], [0.01, 8.64, 16.67], [-10.0, 10.97, 16.82], [-7.86, 11.54, 18.71], [-8.02, 4.21, 18.46], [-6.01, 6.44, 7.4], [-6.01, 9.46, 7.23], [-8.02, 8.77, 9.19], [-8.02, 5.98, 9.23], [-6.01, 6.44, 11.13], [-6.01, 9.18, 11.12], [-8.02, 8.69, 12.99], [-8.02, 5.93, 12.99], [-5.98, 6.4, 14.87], [-6.0, 9.14, 14.88], [-7.94, 8.68, 16.8], [-8.04, 5.95, 16.7], [-6.13, 6.38, 18.61], [-5.99, 9.32, 18.85], [-3.56, 5.66, 31.23], [-8.57, 6.69, 31.23], [-1.12, 6.82, 30.82], [-6.13, 5.54, 30.82], [-4.11, 3.06, 30.41], [-9.12, 14.33, 30.41], [-1.75, 4.25, 30.54], [-6.76, 13.14, 30.55], [-0.8, 5.59, 28.69], [-5.82, 6.77, 28.69], [-8.45, 6.78, 28.59], [-3.44, 5.57, 28.59], [-1.41, 3.02, 28.1], [-6.42, 4.3, 28.1], [-9.05, 14.23, 27.92], [-4.04, 3.15, 27.92], [-8.1, 5.64, 26.3], [-3.08, 6.72, 26.31], [-5.72, 6.78, 26.16], [-0.71, 5.56, 26.16], [-8.69, 13.11, 25.67], [-3.68, 4.28, 25.68], [-6.32, 4.19, 25.51], [-1.31, 3.13, 25.54], [-5.33, 5.63, 23.88], [-0.32, 6.71, 23.93], [-2.95, 6.82, 23.75], [-7.95, 5.54, 23.72], [-5.91, 3.03, 23.2], [-0.88, 4.29, 23.29], [-3.53, 4.22, 23.14], [-8.55, 13.15, 23.15], [-2.55, 5.7, 21.44], [-7.64, 6.64, 21.27], [-0.25, 1.73, 21.53], [-5.14, 5.45, 21.32], [-3.15, 3.09, 20.96], [-8.15, 4.22, 20.95], [-0.82, 4.2, 20.73], [-5.8, 13.0, 20.52], [-3.56, 10.7, 31.23], [-8.57, 11.73, 31.23], [-1.12, 1.79, 30.82], [-6.13, 10.57, 30.82], [-4.11, 8.09, 30.41], [-9.12, 9.3, 30.41], [-1.75, 9.28, 30.54], [-6.76, 8.11, 30.55], [-0.8, 0.55, 28.69], [-5.82, 11.8, 28.69], [-8.45, 11.81, 28.59], [-3.44, 10.61, 28.59], [-1.41, 8.06, 28.1], [-6.42, 9.33, 28.1], [-9.05, 9.2, 27.92], [-4.04, 8.18, 27.92], [-8.1, 10.67, 26.3], [-3.08, 1.68, 26.31], [-5.72, 11.82, 26.16], [-0.71, 0.52, 26.16], [-8.69, 8.08, 25.67], [-3.68, 9.31, 25.68], [-6.31, 9.23, 25.54], [-1.3, 8.17, 25.53], [-5.34, 10.67, 23.89], [-0.31, 1.67, 23.95], [-2.95, 1.76, 23.74], [-7.96, 10.55, 23.76], [-5.93, 8.06, 23.31], [-0.92, 9.32, 23.24], [-3.55, 9.27, 23.1], [-8.55, 8.11, 23.1], [-2.63, 10.7, 21.3], [-7.64, 11.69, 21.43], [-0.21, 6.82, 21.45], [-5.29, 10.52, 21.34], [-3.16, 8.13, 20.87], [-8.17, 9.21, 20.79], [-0.71, 9.3, 20.6], [-5.73, 7.96, 20.82]], "largest_force_eV_per_A": 0.021}, "run_times": ["structure search with the learned potential PET-MAD and D3 (150 atoms): 189 s on 16 vCPUs (AMD EPYC).", "r²SCAN+rVV10 relaxation of a slab in our DFT code, 3 runs (70 to 150 atoms): 87 to 311 s each on 16 vCPUs (Intel Xeon).", "r²SCAN+rVV10 single point of a slab in our DFT code (150 atoms): 301 s on 60 vCPUs (Intel Xeon).", "r²SCAN+rVV10 single point of a slab in our DFT code, 2 runs (70 to 80 atoms): 54 to 149 s each on 16 vCPUs (Intel Xeon)."]}